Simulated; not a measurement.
{"material": "amorphous Ta₀.₈Ga₀.₂O₂.₃ on 4H-SiC", "family": "amorphous insulators on GaN and silicon carbide", "design": {"channel": "4H-SiC", "host": "Ta", "guest": "Ga", "share": 0.2, "nitrogen": 0}, "what": "one cell of amorphous Ta₀.₈Ga₀.₂O₂.₃", "formula": "Ga6Ta24O69", "method": "Quenched from the melt with the learned potential PET-MAD, which also gave the vibrations, and relaxed with its cell in r²SCAN (our DFT code). The gap with vibrations is from one snapshot, so its difference from the gap at rest is noisy. A gap is at Γ. It passes over one filled level for every 20 anions, and up to as many empty ones that are spread over fewer than ten atoms. The optical permittivity is from r²SCAN in VASP.", "check_against_measurements": {"summary": "Barriers for holes were compared with 18 photoemission values from three groups, mostly of simple oxides on GaN. A change of insulator within one group's values was 0.63 eV off, against 1.03 eV for predicting no change, but among the metal oxides alone it was hardly better than predicting no change. Barriers for electrons failed the same check (1.6 eV off, no better than no change), and oxynitrides, the interface's own dipole and the other properties are unchecked.", "properties": {"barrier for holes": {"bar": "missed, with an error in a change of 0.63 eV, where 0.5 was allowed and predicting no change gives 1.03", "least_change_taken_as_resolved": "0.65 eV"}}, "failed": {"barrier for electrons": "an error in a change of 1.63 eV, against a bar of 0.50 and 1.60 for predicting no change"}}, "known_limit": "Against 12 measured cases on GaN and SiC, ten of this method's conduction edges were within about 0.8 eV, as often high as low. MgO's was about 3 eV too low, and that of an oxide of Al and Ti 1.5 eV too high. So a change in the barrier for electrons between insulators was no better than predicting none.", "caveats": ["By our own rule, a cell is partly crystallised if its cations' strongest Bragg peak is over half a perfect crystal's. Glassy ones have 0.15 to 0.4 of it, and some lie between.", "The hybrid's gaps of these glasses can miss those of real films by about 2 eV either way. Silica's is 9.9 eV against a measured 8.9 (Afanas'ev and Stesmans, 2000), and MgO's barriers on GaN are 2.3 eV for holes and 0.1 for electrons, against a measured 1.2 and 2.8 (Supardan and colleagues, 2019)."], "quench_ps": 14.4, "partly_crystallised": false, "density_g_cm3": 6.202, "optical_permittivity_zz": 3.652, "gap_ev": {"r2scan": 3.92, "hse06": 5.006, "dielectric_dependent_pbe0": 6.003, "dielectric_dependent_pbe0_with_vibrations": 5.625}, "cations": {"Ga": {"anions_around": 4.167, "median_bond_angstrom": 1.849}, "Ta": {"anions_around": 5.375, "median_bond_angstrom": 1.928}}, "largest_force_left_ev_angstrom": 0.051, "structure_from_learned_potential": {"lattice_angstrom": [[11.599, 0.0, 0.0], [0.0, 11.599, 0.0], [0.0, 0.0, 11.599]], "sites_fractional": [["O", 0.4361, 0.3389, 0.9068], ["Ta", 0.0881, 0.5173, 0.797], ["O", 0.0525, 0.1589, 0.921], ["O", 0.289, 0.7516, 0.5114], ["Ta", 0.5519, 0.4778, 0.243], ["O", 0.1067, 0.6505, 0.241], ["O", 0.7125, 0.925, 0.7083], ["Ta", 0.8927, 0.9777, 0.7139], ["O", 0.6377, 0.1732, 0.942], ["O", 0.606, 0.3695, 0.1074], ["Ta", 0.6839, 0.6497, 0.4593], ["O", 0.0354, 0.0564, 0.7167], ["O", 0.2815, 0.7491, 0.0276], ["O", 0.6604, 0.51, 0.7518], ["O", 0.0907, 0.1673, 0.1653], ["Ta", 0.0411, 0.9248, 0.4489], ["Ta", 0.7757, 0.2713, 0.605], ["Ta", 0.3044, 0.8747, 0.6256], ["O", 0.6858, 0.5519, 0.1809], ["Ta", 0.1694, 0.0839, 0.8132], ["O", 0.4494, 0.1554, 0.4589], ["O", 0.5879, 0.9645, 0.8932], ["O", 0.9138, 0.5064, 0.2269], ["Ga", 0.1459, 0.4288, 0.5238], ["O", 0.2168, 0.4701, 0.8833], ["O", 0.5455, 0.0452, 0.2835], ["O", 0.0475, 0.0901, 0.4073], ["O", 0.8912, 0.037, 0.0887], ["O", 0.7631, 0.7644, 0.9315], ["O", 0.7424, 0.4466, 0.9584], ["O", 0.557, 0.129, 0.7068], ["O", 0.8948, 0.3106, 0.0638], ["Ga", 0.205, 0.7959, 0.8962], ["O", 0.0076, 0.9214, 0.2773], ["O", 0.0682, 0.7626, 0.4338], ["O", 0.9706, 0.4188, 0.8371], ["O", 0.2509, 0.2238, 0.8228], ["O", 0.1798, 0.9405, 0.5241], ["O", 0.1787, 0.9522, 0.9096], ["O", 0.6428, 0.7849, 0.3743], ["Ta", 0.7965, 0.4435, 0.1127], ["Ta", 0.4415, 0.1771, 0.3021], ["Ga", 0.5933, 0.8313, 0.6694], ["O", 0.3894, 0.3143, 0.6505], ["O", 0.4631, 0.8941, 0.6114], ["O", 0.274, 0.7852, 0.7543], ["Ta", 0.6178, 0.8171, 0.9532], ["O", 0.8178, 0.6825, 0.5456], ["Ta", 0.3242, 0.3798, 0.7816], ["Ta", 0.5294, 0.2659, 0.013], ["O", 0.4888, 0.3334, 0.3], ["O", 0.7695, 0.9639, 0.2916], ["O", 0.7934, 0.1133, 0.6436], ["O", 0.2827, 0.1628, 0.2894], ["O", 0.0873, 0.6772, 0.887], ["O", 0.7745, 0.512, 0.4198], ["O", 0.1773, 0.4207, 0.6808], ["Ta", 0.6735, 0.0821, 0.8046], ["Ga", 0.4948, 0.2191, 0.593], ["O", 0.2303, 0.5301, 0.4381], ["O", 0.9025, 0.5841, 0.0344], ["O", 0.7721, 0.3466, 0.2501], ["Ga", 0.9193, 0.5667, 0.5781], ["O", 0.8316, 0.0511, 0.8497], ["O", 0.6843, 0.8747, 0.1104], ["O", 0.5883, 0.6812, 0.5929], ["O", 0.0182, 0.3235, 0.3003], ["Ta", 0.92, 0.7174, 0.9048], ["O", 0.8579, 0.7443, 0.2584], ["O", 0.4507, 0.1827, 0.121], ["O", 0.5609, 0.5552, 0.3834], ["O", 0.4321, 0.5532, 0.168], ["O", 0.2739, 0.0188, 0.705], ["O", 0.3133, 0.7183, 0.2787], ["Ta", 0.9776, 0.1722, 0.0569], ["O", 0.9564, 0.7946, 0.0662], ["Ta", 0.9634, 0.6567, 0.177], ["O", 0.8458, 0.4274, 0.6371], ["Ta", 0.7942, 0.4434, 0.8059], ["O", 0.1773, 0.2886, 0.4626], ["O", 0.87, 0.6059, 0.8032], ["O", 0.4743, 0.8424, 0.1968], ["O", 0.0507, 0.5985, 0.6589], ["O", 0.9207, 0.9258, 0.5531], ["Ta", 0.1263, 0.2064, 0.3355], ["Ta", 0.883, 0.3945, 0.3639], ["Ta", 0.8792, 0.9054, 0.1876], ["Ta", 0.2055, 0.6783, 0.3921], ["O", 0.9383, 0.843, 0.7985], ["Ga", 0.5359, 0.5998, 0.7339], ["O", 0.4059, 0.5228, 0.7541], ["O", 0.8623, 0.2687, 0.4666], ["O", 0.5599, 0.7464, 0.8041], ["O", 0.5203, 0.7125, 0.0256], ["O", 0.6308, 0.2958, 0.5525], ["Ta", 0.3916, 0.7144, 0.1353], ["O", 0.9989, 0.479, 0.4686], ["Ta", 0.6152, 0.9028, 0.2592], ["O", 0.7547, 0.2829, 0.7765]]}, "structure_after_r2scan": {"lattice_angstrom": [[11.557, 0.049, -0.288], [0.049, 11.48, 0.104], [-0.288, 0.104, 11.844]], "sites_fractional": [["O", 0.4302, 0.3379, 0.9083], ["Ta", 0.0824, 0.5248, 0.792], ["O", 0.0488, 0.1585, 0.9288], ["O", 0.2906, 0.7567, 0.5196], ["Ta", 0.5841, 0.4683, 0.2448], ["O", 0.1125, 0.6454, 0.2483], ["O", 0.7039, 0.9279, 0.707], ["Ta", 0.8815, 0.9876, 0.7023], ["O", 0.6279, 0.1645, 0.9433], ["O", 0.6177, 0.3696, 0.0936], ["Ta", 0.6843, 0.6605, 0.4693], ["O", 0.0268, 0.0582, 0.7247], ["O", 0.2751, 0.735, 0.0402], ["O", 0.6716, 0.5157, 0.7333], ["O", 0.0811, 0.1651, 0.1706], ["Ta", 0.0356, 0.9221, 0.4522], ["Ta", 0.7735, 0.279, 0.6005], ["Ta", 0.2975, 0.8737, 0.6409], ["O", 0.6856, 0.5672, 0.1535], ["Ta", 0.1628, 0.0831, 0.8233], ["O", 0.4558, 0.1607, 0.4553], ["O", 0.5733, 0.9463, 0.8948], ["O", 0.9156, 0.5058, 0.2219], ["Ga", 0.1525, 0.4242, 0.5265], ["O", 0.2209, 0.4812, 0.8721], ["O", 0.5418, 0.0387, 0.2828], ["O", 0.052, 0.0881, 0.4093], ["O", 0.8873, 0.034, 0.0779], ["O", 0.7598, 0.7414, 0.9376], ["O", 0.748, 0.4552, 0.9433], ["O", 0.5598, 0.1302, 0.705], ["O", 0.8771, 0.306, 0.0779], ["Ga", 0.209, 0.7914, 0.9054], ["O", 0.0074, 0.9247, 0.2779], ["O", 0.0718, 0.7619, 0.4312], ["O", 0.9783, 0.412, 0.8345], ["O", 0.2441, 0.2235, 0.8281], ["O", 0.1697, 0.9386, 0.538], ["O", 0.1806, 0.949, 0.9185], ["O", 0.6514, 0.7951, 0.3798], ["Ta", 0.7943, 0.4574, 0.0979], ["Ta", 0.4443, 0.1769, 0.2999], ["Ga", 0.5873, 0.8276, 0.6734], ["O", 0.3784, 0.3017, 0.6549], ["O", 0.454, 0.901, 0.628], ["O", 0.2741, 0.7797, 0.7666], ["Ta", 0.6136, 0.7979, 0.9582], ["O", 0.8115, 0.6945, 0.5659], ["Ta", 0.3194, 0.3778, 0.7789], ["Ta", 0.5275, 0.2639, 0.0144], ["O", 0.5059, 0.3283, 0.2935], ["O", 0.7731, 0.9674, 0.2789], ["O", 0.808, 0.1186, 0.6183], ["O", 0.2835, 0.1691, 0.2864], ["O", 0.0873, 0.6805, 0.8876], ["O", 0.8035, 0.5418, 0.4267], ["O", 0.1702, 0.4169, 0.6813], ["Ta", 0.655, 0.0655, 0.8167], ["Ga", 0.4917, 0.2241, 0.5915], ["O", 0.2381, 0.5312, 0.4514], ["O", 0.9095, 0.5795, 0.0337], ["O", 0.7457, 0.3853, 0.2625], ["Ga", 0.9179, 0.5704, 0.5646], ["O", 0.8173, 0.062, 0.8356], ["O", 0.6805, 0.868, 0.1059], ["O", 0.5767, 0.6857, 0.5882], ["O", 0.01, 0.3187, 0.304], ["Ta", 0.9205, 0.7247, 0.9032], ["O", 0.8634, 0.7433, 0.2484], ["O", 0.4507, 0.1852, 0.1225], ["O", 0.5885, 0.5507, 0.3795], ["O", 0.4476, 0.5419, 0.1746], ["O", 0.263, 0.0159, 0.7183], ["O", 0.3228, 0.7093, 0.2879], ["Ta", 0.9699, 0.1725, 0.057], ["O", 0.9614, 0.794, 0.0636], ["Ta", 0.9707, 0.6553, 0.1742], ["O", 0.8527, 0.4313, 0.632], ["Ta", 0.805, 0.4446, 0.7977], ["O", 0.1838, 0.2883, 0.4582], ["O", 0.8878, 0.6056, 0.8028], ["O", 0.4819, 0.8261, 0.1991], ["O", 0.0491, 0.6043, 0.6527], ["O", 0.9191, 0.9201, 0.5548], ["Ta", 0.1271, 0.2046, 0.3358], ["Ta", 0.8863, 0.4059, 0.3624], ["Ta", 0.8811, 0.9049, 0.1832], ["Ta", 0.2142, 0.679, 0.3983], ["O", 0.9237, 0.8521, 0.8036], ["Ga", 0.5374, 0.5933, 0.7275], ["O", 0.4095, 0.5135, 0.7449], ["O", 0.8435, 0.2832, 0.4569], ["O", 0.5616, 0.7357, 0.8028], ["O", 0.5072, 0.705, 0.0229], ["O", 0.6228, 0.3079, 0.5573], ["Ta", 0.393, 0.6979, 0.145], ["O", 0.0064, 0.4747, 0.4688], ["Ta", 0.6186, 0.9008, 0.254], ["O", 0.7648, 0.287, 0.7666]]}, "run_times": ["r²SCAN and HSE06 on the channel's crystal in our DFT code (8 atoms): 8 s on 16 vCPUs (Intel Xeon).", "melt, quench and vibrations of the glass with PET-MAD, 6 runs (99 atoms): 1,839 to 2,091 s each on 4 vCPUs (AMD EPYC).", "r²SCAN relaxation of the glass in our DFT code, 6 runs (99 atoms): 209 to 669 s each on 16 vCPUs (AMD EPYC, Intel Xeon).", "levels of the glass in our DFT code, once with HSE06 and twice with dielectric-dependent PBE0, 6 runs (99 atoms): 285 to 848 s each on 16 vCPUs (AMD EPYC).", "melt and quench of the insulator on the channel with PET-MAD, 10 runs (279 atoms): 1,300 to 1,886 s each on 16 vCPUs (AMD EPYC).", "r²SCAN relaxation of the stack in our DFT code, 10 runs (375 atoms): 225 to 409 s each on 16 vCPUs (AMD EPYC)."]}